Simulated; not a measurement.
{"formula": "C12H8CuN8NiO4", "space_group": "C2/c", "property": "refractive index and optical absorption", "method": {"name": "r²SCAN+rVV10 by independent particles, moved to HSE06's gap, without excitons, local fields, phonons or spin–orbit coupling", "program": "dft", "known_error": "We have no test on magnets, and in our tests on 54 other crystals with direct gaps over 1.2 eV, it missed the refractive index measured below the gap by 3% on average."}, "notes": ["The onsets share the error of HSE06's gap. In our tests on 44 magnetic insulators of 3d metals, HSE06 missed the measured gap, mostly an edge of absorption, by 0.7 eV on average, and was usually too wide.", "The remaining notes are on the crystal's structure and ground state.", "r²SCAN makes azides too stable beside N₂. So an azide can seem stable though the real one would release energy by giving off N₂.", "r²SCAN binds monovalent Cu in oxides too weakly against divalent Cu and the metal, by about 0.1 eV for each Cu atom in our test against measurement. So it makes Cu₂O unstable against CuO and Cu, though the real one is stable.", "Without a U, the gap in r²SCAN+rVV10 of a compound with moments on an open d shell can be several times too narrow.", "r²SCAN+rVV10 can choose the wrong magnetic order, or give one to a crystal that really has none."], "caution": "Some of these results are doubtful; see the notes after them.", "structure": {"cell": {"a": 12.53, "b": 13.33, "c": 10.387, "beta": 105.84}, "sites": [["Cu", "4a", 0, 0, 0], ["Ni", "4e", 0, 0.1445, 0.25], ["C", "8f", 0.1335, 0.3385, 0.3065], ["C", "8f", 0.1379, 0.0434, 0.817], ["C", "8f", 0.1929, 0.223, 0.1765], ["C", "8f", 0.2113, 0.4082, 0.2914], ["C", "8f", 0.2191, 0.1167, 0.7876], ["C", "8f", 0.2266, 0.2123, 0.8423], ["O", "8f", 0.1043, 0.0647, 0.9178], ["O", "8f", 0.1109, 0.0309, 0.2407], ["N", "8f", 0.0269, 0.2772, 0.5823], ["N", "8f", 0.037, 0.207, 0.5229], ["N", "8f", 0.0492, 0.1346, 0.4584], ["N", "8f", 0.1222, 0.248, 0.2475], ["H", "8f", 0.0772, 0.3556, 0.3662], ["H", "8f", 0.1702, 0.2358, 0.8986], ["H", "8f", 0.1824, 0.1492, 0.1317], ["H", "8f", 0.2165, 0.481, 0.339]], "relaxed_in": "r²SCAN+rVV10", "starting_structure": "a measured one from the Crystallography Open Database"}, "values": {"refractive_index_at_long_wavelengths": 1.72, "electronic_permittivity": 2.95, "refractive_index_at_589_nm": 1.76, "refractive_index_at_589_nm_by_polarisation": {"at 47° from a": 1.53, "at 31° from c": 1.82, "along b": 1.91}, "birefringence_at_long_wavelengths": 0.338, "birefringence_at_589_nm": 0.379, "abbe_number": 22, "onset_of_direct_absorption_at_1_per_μm_eV": 3.44, "onset_above_band_gap_eV": 0.29, "onset_of_direct_absorption_at_10_per_μm_eV": 3.49, "direct_absorption_at_589_nm_per_μm": 0, "efficiency_of_an_ideal_solar_cell_0.5_μm_thick_by_direct_absorption_percent": 0.7}, "ground_state": {"method": "r²SCAN+rVV10", "program": "dft", "energy_above_hull_meV_per_atom": 295, "magnetic_order": "ferromagnetic", "kind_of_order_is_decided_in_this_method": false}, "notes_on_the_results": {"notes": ["Every transition is moved up by 1.84 eV, which makes the least direct gap 3.44 eV, as in HSE06. The band gap in HSE06 is 3.15 eV, and without a phonon or the flip of a spin nothing is absorbed between the two.", "The transition across r²SCAN+rVV10's least direct gap, at Γ, is forbidden or nearly so: its Kane energy 2|p|²/m is under 0.01 eV. The first transition at that point whose mean Kane energy is 1 eV or more lies 2.08 eV higher. But absorption is strong just above that gap, so the transition across the least direct gap doesn't describe the edge.", "Some polarisation reaches 1 per μm at 3.44 eV, but from 3.59 to 3.79 eV none does, and only at 4.37 eV do they all. The first polarisation lies along b and the last at 46° from a, 90° apart. In between, the strongest absorption falls back to 0.00 per μm, at 3.67 eV.", "Up to 10 eV, the mean ε₂, smoothed by 0.1 eV, has peaks of 0.50 at 4.0 eV, 1.3 at 4.9 eV, 3.0 at 6.1 eV and 4.5 at 7.4 eV.", "Sunlight (AM1.5G) offers 1.2 mA/cm² above the band gap of 3.15 eV, of which a film 500 nm thick on a mirror, with no reflection at its front, absorbs 0.3 by direct transitions. With only the radiative loss of a perfect absorber with that gap, a film's efficiency would be 0.7%. That is as uncertain as the absorption near the edge.", "The shift exceeds the gap that it corrects, so the strength of the absorption near the edge is uncertain. Where that absorption is strong, the index is uncertain too, even at long wavelengths. In a magnet one shift for all transitions is crude, and those within an ion's own shell, which colour many such crystals, are missing.", "A weaker band lies below the main absorption, and the onset at 1 per μm may be either's.", "The remaining notes are on the crystal's structure and ground state.", "The magnetic order is undecided, since the lowest states are too close to rank with confidence."]}, "run_times": {"this_property": ["HSE06 single point with band energies (68 atoms, 12 k-points, bands at 4 k-points, spin-polarised): 16 min on 32 vCPUs (AMD EPYC).", "r²SCAN+rVV10 single point with independent-particle optics (68 atoms, 48 k-points, 356 bands, k·p interpolation between the k-points, spin-polarised): 2.6 min on 16 vCPUs (AMD EPYC).", "r²SCAN+rVV10 single point with independent-particle optics (68 atoms, 48 k-points, 1 k-point for the optics, 102 empty bands, spin-polarised): 2.7 min on 16 vCPUs (AMD EPYC).", "Together these used 9.8 vCPU-hours."]}}